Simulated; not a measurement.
{"subject": "Diffusion of one S adatom on Al(110)", "series": ["Adatoms on Al(110), in which the adatom changes", "S adatoms on metals' fcc (110) faces, in which the substrate's metal changes"], "substrate": "The cell has Al₈₄ and one adatom, in 11.28 × 11.97 Å at 90°, and is 24.0 Å high. It was cut from the fcc crystal (a = 3.990 Å in r²SCAN+rVV10), with close-packed rows along x, and its lowest 36 atoms are held. The clean slab was relaxed in each semilocal method, also from one random shake, which found nothing lower by over 0.02 eV. No other reconstruction was tried, whatever the real face does.", "method": {"r²SCAN+rVV10": "Plane-wave PAW in the DFT code, with a cutoff of 450 eV (the middle of a smooth one), 3 × 3 k-points centred on Γ, Gaussian smearing of 0.15 eV extrapolated to zero, and a dipole correction. Sites and saddles were run without spin, unless a test of each found a lower magnetic state. Each site and saddle is converged to 0.03 eV/Å on DFT's own forces, and each saddle's DFT curvature along its path is negative or nearly zero, unless a doubt says otherwise. Forces had an SCF tolerance of 1e-6 eV an atom, which is looser than the default. Each energy had the default, and the program's search for lower electronic states.", "PBEsol": "Converged in the same way at its own lattice constant (+0.6%), with a cutoff of 420 eV. r²SCAN+rVV10's points didn't give its barriers, so it had a search of its own, from those paths.", "RPBE": "Converged in the same way at its own lattice constant (+1.9%), with a cutoff of 420 eV. Its points began at r²SCAN+rVV10's, and it had no search of its own for other sites or paths.", "search": "The learned potential PET-MAD-S v1.6.0, corrected to this case's 20 r²SCAN+rVV10 points, proposed the structures. From 7 unlike places it found 3 sites and traced 6 paths between sites. Exchange with the surface's atoms isn't covered. Every energy here is DFT's, but which sites a saddle joins, and the stability of each point in other directions, rest on that corrected potential.", "left_out": "The energies have no zero-point or thermal part, and no spin–orbit coupling. The cell is neutral, and the surface has no defects but those named."}, "known_errors": ["Against 87 measured barriers on flat faces, mostly of metals, r²SCAN+rVV10's median error is 26% (0.08 eV), more often too high than too low, which misses our mark of 20%. Between cases that share an adatom or a substrate and differ by over 0.1 eV, it has the right order in 169 of 186 pairs, with a mean error of 47% of the mean difference. The measurements have errors too, and those of different laboratories sometimes differ severalfold. On the 67 that all three have, the median errors are 25% in r²SCAN+rVV10, 26% in PBEsol and 19% in RPBE.", "Against 26 measured adsorption energies of metal atoms, nearly all on metals, r²SCAN+rVV10's median error is 26% (0.53 eV; always guessing the measured median gives 15%), and it binds too strongly in 21. That misses our mark of 10%.", "A harder search from other starts, begun on another potential, was made for 24 random cases of this sort. It changed none of 31 barriers by over 0.03 eV, and 2 more had a value in only one of the searches. Rearranged structures are only met by chance, and it met one over 0.1 eV below the usual search's lowest in 1 of those cases. In one its lowest site was 1.6 eV (20%) higher.", "In 15 random cases on flat metals, two more layers with a finer k-mesh and more vacuum changed barriers by a mean of 0.01 eV (2% of their mean size) and at most 0.03 eV, and adsorption energies by a mean of 0.04 eV (1% or less of their mean size) and at most 0.14 eV. In 1 case the larger cell gave no barrier. In one more the two cells' lowest sites were unlike structures, 2.8 eV apart.", "In 11 random cases on flat metals, a wider cell changed barriers by a mean of 0.01 eV (3% of their mean size) and at most 0.07 eV, and adsorption energies by a mean of 0.04 eV (1% of their mean size) and at most 0.11 eV. In one more the two cells' lowest sites were unlike structures, 1.1 eV apart."], "meanings": "An adsorption energy is from the clean slab and the free atom, and is negative where the atom binds. A barrier for hopping is the highest saddle on the lowest route that was found from the adatom's lowest site to a copy of it, less that site's energy. A structure counts as rearranged, and not as a site, if an atom of the slab has left its place, or if the adatom lies over 2 Å below where it would touch the slab from above (by covalent radii).", "doubts": ["Some of these results are doubtful; see the notes after them."], "energies_eV": {"barrier for hopping, in the easiest direction": {"r²SCAN+rVV10": 0.469, "PBEsol": 0.244, "RPBE": 0.382}, "barrier for hopping, in any other direction": {"r²SCAN+rVV10": 0.565, "PBEsol": 0.416, "RPBE": 0.434}, "adsorption energy": {"r²SCAN+rVV10": -5.112, "PBEsol": -5.26, "RPBE": -4.588}}, "agreement_between_methods": ["The barrier for hopping spans 0.225 eV among these 3 methods, or 62% of their mean size.", "The adsorption energy spans 0.672 eV among these 3 methods, or 13% of their mean size.", "They agree on the sign of each energy that more than one of them gives."], "rates_per_second": {"about": "At 25, 100, 250 and 400 °C, for crossing one copy of that saddle from the site that its barrier counts from, by transition-state theory with no tunnelling or recrossing. Every method takes r²SCAN+rVV10's prefactors, which treat the adatom alone, on a held slab, as a quantum harmonic oscillator. The prefactors haven't been checked against measurements, and an error of 0.1 eV in a barrier changes a rate 49-fold at 25 °C and 5.6-fold at 400 °C.", "hopping, in the easiest direction": {"prefactor": "4.5e12, 4.3e12, 4.2e12, 4.1e12 (from vibrations of 1.8, 7.6 and 9.8 THz at the site, and 4.4 and 7.3 THz across the saddle)", "r²SCAN+rVV10": "5.3e4, 2.0e6, 1.3e8, 1.3e9", "PBEsol": "3.3e8, 2.2e9, 1.9e10, 6.2e10", "RPBE": "1.6e6, 3.0e7, 8.8e8, 5.7e9", "fastest_over_slowest": "6.4e3, 1.1e3, 1.5e2, 48"}, "hopping, in any other direction": {"prefactor": "3.1e12, 3.0e12, 2.9e12, 2.9e12 (from vibrations of 1.8, 7.6 and 9.8 THz at the site, and 6.5 and 7.1 THz across the saddle)", "r²SCAN+rVV10": "8.6e2, 7.0e4, 1.1e7, 1.7e8", "PBEsol": "2.8e5, 7.2e6, 2.9e8, 2.2e9", "RPBE": "1.4e5, 4.1e6, 1.9e8, 1.6e9", "fastest_over_slowest": "3.3e2, 1.0e2, 27, 13"}}, "routes_in_r²SCAN+rVV10": {"barrier for hopping, in the easiest direction": "The route runs across the close-packed rows. On the corrected potential the route has 3 moves, of 1.0, 2.2 and 1.0 Å, and advances by (0.0, -4.0) Å.", "barrier for hopping, in any other direction": "The route runs along the close-packed rows. On the corrected potential the route has 4 moves, of 1.0, 1.9, 1.9 and 1.0 Å, and advances by (-2.8, 0.0) Å."}, "sites_and_saddles_in_r²SCAN+rVV10": {"lowest site": {"place": "a short bridge, on a row", "nearest_neighbours_A": "2 Al at 2.23", "height_over_the_clean_slab's_outermost_atom_A": 1.76, "most_displaced_atom_of_the_slab": "Al, by 0.12 Å", "adatom's_Bader_charge_e": -1.52, "adatom's_Hirshfeld_moment_muB": 0.0, "change_in_the_work_function_eV": 0.29, "atoms_around_the_adatom_A": "S 0.00 0.00 0.00; Al 1.49 0.00 -1.67; Al -1.49 0.00 -1.67; Al 0.00 1.99 -3.11; Al 0.00 -1.99 -3.11; Al 1.40 -3.97 -1.77; Al -1.40 -3.97 -1.77; Al -1.40 3.97 -1.77; Al 1.40 3.97 -1.77; Al 2.82 -1.99 -3.03; Al -2.82 1.99 -3.03; Al -2.82 -1.99 -3.03; Al 2.82 1.99 -3.03; Al -4.25 0.00 -1.76; Al 4.25 0.00 -1.76"}, "saddle of the hop in the easiest direction": {"energy_over_the_lowest_site_eV": 0.469, "place": "0.5 Å from a hollow of the trough", "nearest_neighbours_A": "1 Al at 2.34, 1 Al at 2.44, 1 Al at 2.46", "height_over_the_clean_slab's_outermost_atom_A": 1.05, "most_displaced_atom_of_the_slab": "Al, by 0.17 Å", "adatom's_Bader_charge_e": -1.63, "adatom's_Hirshfeld_moment_muB": 0.0, "change_in_the_work_function_eV": 0.06, "adatom's_rough_share_of_the_motion_along_the_path": 0.7, "atoms_around_the_adatom_A": "S 0.00 0.00 0.00; Al 1.09 -1.81 -1.02; Al -0.50 0.14 -2.39; Al 0.99 2.03 -0.99; Al -1.98 -1.89 -1.03; Al -1.99 2.22 -1.07; Al 2.44 0.14 -2.48; Al -3.30 0.15 -2.34"}, "saddle of the hop in another direction": {"energy_over_the_lowest_site_eV": 0.565, "place": "0.4 Å from a long bridge, in the trough", "nearest_neighbours_A": "2 Al at 2.31", "height_over_the_clean_slab's_outermost_atom_A": 1.49, "most_displaced_atom_of_the_slab": "Al, by 0.26 Å", "adatom's_Bader_charge_e": -1.45, "adatom's_Hirshfeld_moment_muB": 0.0, "change_in_the_work_function_eV": 0.21, "adatom's_rough_share_of_the_motion_along_the_path": 0.7, "atoms_around_the_adatom_A": "S 0.00 0.00 0.00; Al -0.50 -1.77 -1.39; Al -0.50 1.77 -1.39; Al 1.03 0.00 -2.90; Al 2.45 -1.98 -1.53; Al 2.45 1.98 -1.53; Al -1.95 0.00 -2.95; Al -3.31 1.94 -1.54; Al -3.31 -1.94 -1.54"}, "other site 1": {"energy_over_the_lowest_site_eV": 0.078, "place": "0.9 Å from a short bridge, on a row", "nearest_neighbours_A": "2 Al at 2.27, 1 Al at 2.61", "height_over_the_clean_slab's_outermost_atom_A": 1.26, "most_displaced_atom_of_the_slab": "Al, by 0.23 Å", "adatom's_Bader_charge_e": -1.61, "adatom's_Hirshfeld_moment_muB": 0.0, "change_in_the_work_function_eV": 0.09, "atoms_around_the_adatom_A": "S 0.00 0.00 0.00; Al -1.60 1.02 -1.24; Al 1.60 1.02 -1.24; Al 0.00 -1.08 -2.37; Al -1.43 -3.17 -1.27; Al 1.43 -3.17 -1.27; Al 0.00 2.89 -2.56; Al -2.83 -1.11 -2.53; Al 2.83 -1.11 -2.53"}, "other site 2": {"energy_over_the_lowest_site_eV": 0.535, "place": "a long bridge, in the trough", "nearest_neighbours_A": "2 Al at 2.28", "height_over_the_clean_slab's_outermost_atom_A": 1.78, "most_displaced_atom_of_the_slab": "Al, by 0.41 Å", "adatom's_Bader_charge_e": -1.46, "adatom's_Hirshfeld_moment_muB": 0.0, "change_in_the_work_function_eV": 0.32, "atoms_around_the_adatom_A": "S 0.00 0.00 0.00; Al 0.00 1.62 -1.60; Al 0.00 -1.62 -1.60; Al -1.50 0.00 -3.26; Al 1.50 0.00 -3.26; Al -2.86 -1.92 -1.82; Al -2.86 1.92 -1.82; Al 2.86 -1.92 -1.82; Al 2.86 1.92 -1.82"}}, "in_the_other_searches": {"PBEsol": {"lowest site": {"place": "1.0 Å from a hollow of the trough", "nearest_neighbours_A": "2 Al at 2.30, 1 Al at 2.52", "size_of_the_adatom's_moment_muB": 0.0}, "saddle of the easiest hop": {"place": "0.4 Å from a hollow of the trough", "nearest_neighbours_A": "2 Al at 2.42, 1 Al at 2.43", "size_of_the_adatom's_moment_muB": 0.0}}}, "clean_surface": {"work_function_eV": {"r²SCAN+rVV10": 4.03, "PBEsol": 4.01, "RPBE": 3.91}}, "free_atom": {"moment_muB": {"r²SCAN+rVV10": 2.0, "PBEsol": 2.0, "RPBE": 2.0}}, "notes_on_the_results": {"doubts": ["The separate search in PBEsol gave a lower barrier for hopping in the easiest direction. Its saddle isn't quite r²SCAN+rVV10's, so the difference may be a missed path's, and not the functional's.", "The separate search in PBEsol gave a lower barrier for hopping in any other direction. Its saddle isn't quite r²SCAN+rVV10's, so the difference may be a missed path's, and not the functional's."]}, "run_times": ["r²SCAN+rVV10 relaxation of a bulk metal in the DFT code (1 atoms): 7 s on 8 vCPUs (AMD EPYC).", "r²SCAN+rVV10 relaxation of a clean slab (84 atoms): 137 s on 16 vCPUs (AMD EPYC).", "search for sites and paths on the learned potential PET-MAD-S v1.6.0 (85 atoms): 261 s on 8 vCPUs (AMD EPYC).", "r²SCAN+rVV10 single points that steer the search in the DFT code, 3 runs (85 atoms): 9 to 12 s each on one H100.", "search for sites and paths on the learned potential PET-MAD-S v1.6.0, corrected to the DFT points so far, 8 runs (85 atoms): 165 to 750 s each on 8 vCPUs (AMD EPYC, Intel Xeon).", "r²SCAN+rVV10 points that settle a minimum, and its search for lower states, in the DFT code, 3 runs (85 atoms): 29 to 35 s each on one H100.", "r²SCAN+rVV10 points that settle a saddle, and its search for lower states, in the DFT code, 2 runs (85 atoms): 34 to 37 s each on one H100.", "r²SCAN+rVV10 single point of a clean slab, with the search for lower states, in the DFT code (84 atoms): 140 s on 16 vCPUs (AMD EPYC).", "r²SCAN+rVV10 states of a free atom in the DFT code (1 atoms): 236 s on 8 vCPUs (AMD EPYC).", "r²SCAN+rVV10 single points for the adatom's vibrations in the DFT code, 3 runs (85 atoms): 16 to 24 s each on one H100.", "PBEsol relaxation of a bulk metal in the DFT code (1 atoms): 5 s on 8 vCPUs (AMD EPYC).", "PBEsol relaxation of a clean slab, 2 runs (84 atoms): 12 to 55 s each on 16 vCPUs (AMD EPYC).", "PBEsol single point of a clean slab, with the search for lower states, in the DFT code (84 atoms): 99 s on 16 vCPUs (AMD EPYC).", "PBEsol states of a free atom in the DFT code (1 atoms): 37 s on 8 vCPUs (AMD EPYC).", "PBEsol points that settle a minimum, and its search for lower states, in the DFT code, 3 runs (85 atoms): 20 to 39 s each on one H100.", "PBEsol points that settle a saddle, and its search for lower states, in the DFT code, 3 runs (85 atoms): 30 to 59 s each on one H100.", "PBEsol single points that steer the search in the DFT code (85 atoms): 13 s on one H100.", "RPBE relaxation of a bulk metal in the DFT code (1 atoms): 6 s on 8 vCPUs (AMD EPYC).", "RPBE relaxation of a clean slab, 2 runs (84 atoms): 13 to 66 s each on 16 vCPUs (AMD EPYC).", "RPBE single point of a clean slab, with the search for lower states, in the DFT code (84 atoms): 122 s on 16 vCPUs (AMD EPYC).", "RPBE states of a free atom in the DFT code (1 atoms): 31 s on 8 vCPUs (AMD EPYC).", "RPBE points that settle a minimum, and its search for lower states, in the DFT code, 2 runs (85 atoms): 23 to 24 s each on one H100.", "RPBE points that settle a saddle, and its search for lower states, in the DFT code, 2 runs (85 atoms): 27 to 31 s each on one H100."]}